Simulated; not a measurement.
{"series": "Interstitials at the basal 90° Shockley partial (Si core; single period) in 4H-SiC", "what_changes": "the defect", "about": "These values are gathered from the members' own records, and the series may have further members that aren't given here. A pair of members is compared in the methods that have both. The methods disagree on it if two put it in opposite orders, each by more than any stated margin, and it's otherwise too close to tell if one is within that margin. Signs are counted likewise. A percentage is null where the mean size is within the margin. Agreement between methods doesn't show that they're right.", "quantities": [{"quantity": "the binding energy at the best place found, with the Fermi level at mid-gap unless a note says otherwise, in eV (positive for attraction)", "methods_and_checks": ["Plane-wave PAW DFT, on periodic arrays of dislocations 1 to 4 nm apart. r²SCAN relaxed the structures, and the other methods are single points. This kind of calculation missed its small check against measurements. In Si, r²SCAN binds neutral O 44% and neutral B 90% more strongly than measured, and neutral Au 53% more weakly, though measurements average over sites. A weaker check of sites, mostly against images of nitride alloys, passed with 9 of 10: in eight cases in GaN, AlN and diamond (four from one experiment) r²SCAN puts the solute on the observed side of the core, as its size alone would, and in GaN it picks the dislocation that gathers more Al, but not the one that gathers more Mg. Binding energies in other hosts, and the charge levels, are unchecked."], "members": [{"member": "H", "note": "Its charge is +1 at the core and +1 in the perfect crystal. Its record lists doubts.", "r²SCAN": 1.52, "HSE06": 1.42, "dielectric-dependent r²SCAN hybrid": 1.54}, {"member": "He", "note": "Its record lists doubts.", "r²SCAN": 0.61, "HSE06": 0.59, "dielectric-dependent r²SCAN hybrid": 0.61}, {"member": "Li", "note": "Its charge is +1 at the core and +1 in the perfect crystal. Its record lists doubts.", "r²SCAN": 0.36, "HSE06": 0.33, "dielectric-dependent r²SCAN hybrid": 0.34}, {"member": "B", "note": "Its charge is +1 at the core and +1 in the perfect crystal.", "r²SCAN": 3.12, "HSE06": 2.95, "dielectric-dependent r²SCAN hybrid": 3.16}, {"member": "C", "note": "Its record lists doubts.", "r²SCAN": 3.85, "HSE06": 3.84, "dielectric-dependent r²SCAN hybrid": 3.88}, {"member": "N", "r²SCAN": 3.67, "HSE06": 3.65, "dielectric-dependent r²SCAN hybrid": 3.69}, {"member": "O", "note": "Its record lists doubts.", "r²SCAN": 3.73, "HSE06": 3.59, "dielectric-dependent r²SCAN hybrid": 3.8}, {"member": "F", "note": "Its charge is +1 at the core and −1 in the perfect crystal. Its record lists doubts.", "r²SCAN": 2.6, "HSE06": 2.82, "dielectric-dependent r²SCAN hybrid": 2.8}, {"member": "Na", "note": "Its charge is +1 at the core and +1 in the perfect crystal. Its record lists doubts.", "r²SCAN": 1.93, "HSE06": 1.89, "dielectric-dependent r²SCAN hybrid": 1.93}, {"member": "Al", "note": "Its charge is +1 at the core and +3 in the perfect crystal. Its record lists doubts.", "r²SCAN": 2.05, "HSE06": 1.74, "dielectric-dependent r²SCAN hybrid": 1.91}, {"member": "Si", "note": "Its charge is +1 at the core and +2 in the perfect crystal. Its record lists doubts.", "r²SCAN": 4.17, "HSE06": 3.95, "dielectric-dependent r²SCAN hybrid": 4.2}, {"member": "Ni", "note": "Its record lists doubts.", "r²SCAN": 1.73, "HSE06": 1.62, "dielectric-dependent r²SCAN hybrid": 1.7}], "agreement": {"margin": 0.03, "all methods": {"on_each_member's_sign": {"agree": 12, "disagree": 0}, "on_each_pair's_order": {"agree": 64, "disagree": 2}}, "HSE06 against r²SCAN": {"on_each_member's_sign": {"agree": 12, "disagree": 0}, "on_each_pair's_order": {"agree": 64, "disagree": 2}, "mean_difference": -0.0792, "mean_absolute_difference_as_percent_of_the_mean_size": 4.7, "mean_absolute_difference_in_changes_between_members_as_percent_of_their_mean_size": 9.6}, "dielectric-dependent r²SCAN hybrid against r²SCAN": {"on_each_member's_sign": {"agree": 12, "disagree": 0}, "on_each_pair's_order": {"agree": 65, "disagree": 0, "too_close_to_tell": 1}, "mean_difference": 0.0183, "mean_absolute_difference_as_percent_of_the_mean_size": 2.0, "mean_absolute_difference_in_changes_between_members_as_percent_of_their_mean_size": 5.3}}}]}